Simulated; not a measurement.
{"fragment": "W((CH3)3CN)(N(CH3)2)", "formula": "WC6H15N2", "face": "tetragonal WSi₂(112)", "about": "Part of a network of reactions for the thermal atomic layer deposition of WSi2 on itself. The slab was cut from the crystal at rev-vdW-DF2's lattice (a = 3.226, c = 7.858 Å), and is 8.4 Å thick, with its lowest 57% of atoms held and Si outermost. In rev-vdW-DF2 it had the lowest surface energy of 19 endings of 9 low-index faces that aren't polar, each in its smallest cell, at chemical potentials midway between those of the film's equilibria with its two neighbouring solids. In rev-vdW-DF2's tests of this slab with Cl, CO and an adatom, a finer k-mesh than the energies' moved an energy of adsorption by up to 0.005 eV (0.3%), a wider cell (where the site was the same) by 0.04 eV (2.4%), and more held layers by 0.09 eV (5.5%), where the percentages are of those energies' mean size. Its outer atoms shift off their symmetric places, in patterns that lie within 0.02 eV a cell of one another. The film is taken to be this form of the crystal, though it may grow in another, or be amorphous.", "method": "Plane-wave PAW DFT. rev-vdW-DF2 made the structures and vibrations, from starts that learned potentials proposed, and r²SCAN+rVV10, optB88-vdW and RPBE are single points on those structures. optB88-vdW is close kin to rev-vdW-DF2, so their agreement shows little, and RPBE has no dispersion, so it binds large fragments too weakly. A star marks what is adsorbed. Each fragment is alone in its cell on a clean face, where a film that grows is crowded and rough. Energies are electronic, with no zero-point energy unless they say so. The slab is W24Si60, with its lowest 48 atoms held, in a cell of 1.24 nm² by 27.5 Å, with a dipole correction. Its k-mesh is 2×2 shifted for structures and 3×3 for energies, which are extrapolated from a Gaussian smearing of 0.2 eV. Each energy had a search for lower electronic states. rev-vdW-DF2's also tested for a magnet, and the other methods have spin only where it found one. Free molecules and solids were relaxed in rev-vdW-DF2 too, in cells and meshes of their own, and each method has one cutoff for them and the slab. Atoms count as bonded within 1.22 times the sum of their covalent radii plus 0.1 Å, and hollows of different stacking aren't told apart. Wavenumbers are with the slab held still, so by the reduced mass the stretch of a bond to one of its atoms is too low, by up to about half where that atom is much the lighter.", "search": "The learned potential PET-MAD relaxed 112 starts, which were made by docking it at random sites. It then tried 96 changes to the lowest. Another learned potential relaxed 144 more starts. DFT relaxed 5 of the proposed structures.", "known_errors": ["Against 9 binding energies of H, O and small molecules on Ru, Rh and Ir, derived from measurements, the mean absolute error was 0.33 eV (29% of the mean size) in rev-vdW-DF2, 0.49 (43%) in r²SCAN+rVV10, 0.33 (29%) in optB88-vdW and 0.29 (25%) in RPBE. In rev-vdW-DF2, all of them were too strong. RPBE's error is mostly that of NH₃ and two alkanes, which it binds too weakly or not at all. In rev-vdW-DF2, 7 differences between them of over 0.2 eV (0.61 on average) were 25% off, and 100% had the right sign. So rev-vdW-DF2 missed our pass mark (0.2 eV and 25%, with differences under 50% off and 85% right in sign). Trends between faces are barely tested. No measured case had a halogen, a precursor or a large ligand, or was on Mo or a compound.", "In all 26 whole reactions that were checked against tabulated enthalpies (of metal halides, carbonyls and RuO₄), all four methods put the way from the gaseous precursor to the film too far uphill, by a mean 1.6 to 1.9 eV a molecule (47% to 57% of the mean size). Their spread doesn't show this error, and how it's shared among the steps is unknown.", "A random 75 early fragments were searched again, about three times as hard and from another seed. In rev-vdW-DF2 that found a state over 0.1 eV lower (3% of a mean formation energy) in 6 of them, by at most 0.8 eV. The larger ones among them had had about 50 to 65 starts on PET-MAD, where later ones have 112."], "first_starts_that_became_something_else_on_PET-MAD": {"W((CH3)3CN)* + N(CH3)2*": 2, "W(N(CH3)2)* + (CH3)3CN*": 1}, "formation_energy_eV": {"reaction": "W(solid) + 6 CH4(g) + 2 NH3(g) → W((CH3)3CN)(N(CH3)2)* + 7.5 H2(g)", "rev-vdW-DF2": 2.88, "r²SCAN+rVV10": 3.37, "optB88-vdW": 2.68, "RPBE": 5.27, "range": "2.59 eV, 73% of their mean size (0.69 eV without RPBE)", "signs": "agree"}, "in_rev-vdW-DF2": {"bonded": "W to 5 Si and 2 W; N to 1 Si", "bonds_to_the_slab_Å": {"W1–Si(s)": [2.51, 2.52, 2.69, 2.71, 2.92], "W1–W(s)": [3.31, 3.37], "N20–Si(s)": [1.85]}, "own_bonds_Å": {"C2–C6": 1.54, "C6–C7": 1.54, "C6–C11": 1.54, "W1–N15": 1.78, "C6–N15": 1.44, "W1–N20": 2.27, "C16–N20": 1.49, "N20–C21": 1.48}, "bader_charge_e": -0.26, "bader_charges_e": {"W1": 1.06, "C2": 0.03, "C6": 0.4, "C7": 0.03, "C11": 0.02, "N15": -1.08, "C16": 0.28, "N20": -1.36, "C21": 0.29}, "work_function_eV": {"clean": 4.63, "with_it": 3.73}, "d_band_centre_of_the_bonded_atoms_when_clean_eV": -0.31, "largest_move_of_a_slab_atom_Å": 0.21, "poses_and_their_eV_above_it_on_the_structures_mesh": [["W to 5 Si and 2 W; N to 1 Si", 0.0], ["W to 5 Si and 2 W; N to 1 Si", 0.02], ["W to 5 Si and 2 W; N to 1 Si (×2)", 0.21]], "structure_Å": "W1 0.00 0.00 0.92; C2 -0.62 0.81 4.86; H3 0.34 0.31 5.07; H4 -1.40 0.04 4.73; H5 -0.88 1.43 5.73; C6 -0.51 1.67 3.59; C7 0.59 2.74 3.76; H8 1.56 2.26 3.93; H9 0.66 3.36 2.86; H10 0.36 3.39 4.62; C11 -1.86 2.35 3.31; H12 -1.80 2.96 2.39; H13 -2.15 3.01 4.15; H14 -2.65 1.60 3.17; N15 -0.17 0.83 2.48; C16 1.97 -1.81 2.55; H17 2.37 -2.80 2.85; H18 1.74 -1.22 3.46; H19 2.73 -1.28 1.97; N20 0.74 -1.98 1.75; C21 -0.27 -2.70 2.56; H22 -1.17 -2.91 1.97; H23 -0.54 -2.10 3.44; H24 0.15 -3.67 2.90; Si(s) 0.04 -0.06 -1.79; W(s) -0.75 2.41 -1.23; W(s) 2.48 -0.83 -1.20; Si(s) 1.60 1.49 -0.31; Si(s) -1.56 -1.68 -0.48; Si(s) -2.22 0.74 0.00; Si(s) 1.07 -2.56 0.02"}, "run_times": ["a search for a fragment's poses with the learned potential PET-MAD (108 atoms): 900 s on 16 vCPUs (AMD EPYC).", "relaxations with a learned potential, and not DFT (108 atoms): 13 s on one shared H100.", "rev-vdW-DF2 relaxation of a slab, 6 runs (84 to 108 atoms): 26 to 593 s each on 16 vCPUs (AMD EPYC, Intel Xeon).", "rev-vdW-DF2 single point on a slab, with a search for lower electronic states, 3 runs (84 to 108 atoms): 15 to 474 s each on 16 vCPUs (AMD EPYC, Intel Xeon).", "r²SCAN+rVV10 single point on a slab, with a search for lower electronic states, 2 runs (84 to 108 atoms): 90 to 212 s each on 16 vCPUs (AMD EPYC, Intel Xeon).", "optB88-vdW single point on a slab, with a search for lower electronic states, 2 runs (84 to 108 atoms): 30 to 42 s each on 16 vCPUs (AMD EPYC).", "RPBE single point on a slab, with a search for lower electronic states, 2 runs (84 to 108 atoms): 39 to 46 s each on 16 vCPUs (Intel Xeon).", "rev-vdW-DF2 force constants of an adsorbate by finite differences in the DFT code, 4 runs (108 atoms): 499 to 791 s each on 16 vCPUs (AMD EPYC)."]}